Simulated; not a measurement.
{"formula": "ScZr2AgN", "space_group": "P4/mmm", "property": "optical response and colour of a metal", "method": {"name": "r²SCAN", "program": "dft", "known_error": "In our tests on 21 metals, its reflectance near 633 nm missed the measured one by 4 percentage points in the median, but by 19 to 28 in copper, TiN and AuAl₂, and in an earlier test by 38 in VN."}, "notes": ["The spectrum is that of independent particles, without local fields or spin–orbit coupling. The free electrons' damping isn't calculated, but taken as 0.1 eV. The transitions between bands are smeared by 0.1 eV, and their lifetimes, which would smooth peaks and dips, are left out.", "A reflectance is a flat surface's at normal incidence, and the colour is that of its mirror reflection in daylight. They and ε are means over polarisations. The film is free-standing and has that mean ε, and the sunlight is AM1.5G. The sphere is far smaller than the wavelength, and a value for a range is a mean over photon energy. The dip is the lowest clear local minimum from 390 to 750 nm, and its place is only rough.", "r²SCAN puts the filled d bands of Ag too high, so any transitions from them begin too low, in a true metal by some tenths of an eV.", "The lowest plasmon is taken as the first energy at which ε₁ rises through zero with an ε₂ under 2, or under 5 if that zero is sharp. The strongest peak of energy loss can lie far higher. Over 8 eV ε₁ often grazes zero, so the plasmon can be many eV wide, and another zero could have counted. Its energy hasn't been tested against measurement."], "values": {"unscreened_plasma_energy_of_free_electrons_eV": 3.4, "least_unscreened_plasma_energy_over_polarisations_eV": 2.68, "polarisation_of_plasmon_and_onset": "across c", "lowest_plasmon_eV": 13.03, "interband_onset_eV": null, "reflectance_percent": {"450 nm": 55, "550 nm": 50, "633 nm": 46, "650 nm": 47}, "permittivity_at_633_nm": {"ε1": 4.9, "ε2": 16}, "dip_in_reflectance": {"wavelength_nm": 610, "reflectance_percent": 45}, "interband_ε2": {"0.5 eV": 13, "0.75 eV": 21, "1 eV": 22, "1.25 eV": 19, "1.5 eV": 18, "2 eV": 15, "3 eV": 10, "5 eV": 7.6}, "colour_CIELAB": {"L*": 75, "a*": -3, "b*": -5, "C*": 6}, "sunlight_absorbed_by_an_opaque_piece_percent": 50, "daylight_through_a_10_nm_film_percent": 24, "width_of_hyperbolic_range_eV": 0.0, "absorption_of_a_small_sphere_in_water_um2_per_um3": {"400 to 700 nm": 16, "700 to 1350 nm": 5.7}, "mean_interband_ε2_from_800_to_2500_nm": 19}, "structure": {"cell": {"a": 4.464, "c": 4.407}, "sites": [["Sc", "1a", 0, 0, 0], ["Zr", "2e", 0, 0.5, 0.5], ["Ag", "1c", 0.5, 0.5, 0], ["N", "1b", 0, 0, 0.5]], "relaxed_in": "r²SCAN", "starting_structure": "a calculated one from the Alexandria database"}, "ground_state": {"method": "r²SCAN", "program": "dft", "energy_above_hull_meV_per_atom": 49, "magnetic_order": "none"}, "notes_on_the_results": {"notes": ["The free electrons' plasma energy is 3.40 eV (3.7 across c and 2.7 along c). The plasmon is given for light polarised across c, where the crystal conducts best. That polarisation's ε₁ first rises through zero at 0.67 eV, but with an ε₂ of 23 that is too damped to count as a plasmon. The lowest zero that is sharp, or has little loss, is the plasmon at 13.03 eV.", "Up to 8 eV, the mean ε₂ of the transitions between bands has local peaks of 25 at 0.9 eV, 22 at 2.4 eV, 9.7 at 3.7 eV and 8.1 at 5.5 eV. For light polarised across c, the ε₂ of the transitions between bands is already over 1 at 0.3 eV, the lowest energy that is looked at, so no onset is given. A clear window, in which it stays under 1 just above the plasmon, is looked for only where the plasmon lies under 5 eV.", "Between 0.5 and 5 eV, a small sphere of it in water absorbs with its most prominent peak at 4.24 eV, where its cross-section for each volume is 57 μm² per μm³ and ε is −0.73 + 6.2i for the polarisation that absorbs most. The sphere's plasmon needs ε₁ near −3.5 and a small ε₂.", "From 5.41 eV to 5.89 eV, ε₁ is negative for one polarisation and positive for another, and that is the widest of several such stretches. But to count as hyperbolic it has to be larger in size than ε₂ in both, and no such range is 0.05 eV wide. Within that stretch it comes nearest at 5.66 eV, where ε is 1.1 + 8.0i across c and −1.1 + 7.6i along c."]}, "run_times": {"this_property": ["r²SCAN single point with independent-particle optics (5 atoms, 686 k-points, 73 bands, k·p interpolation between the k-points): 46 s on 4 vCPUs (AMD EPYC)."]}}